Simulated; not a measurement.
{"formula": "AcRuAsH", "space_group": "P4/nmm", "property": "plasma frequency and Fermi velocity", "method": {"name": "r²SCAN", "program": "The DFT code and BoltzTraP2 26.3.1", "known_error": "In our tests on 28 metals, its plasma frequencies missed the measured ones by 13% in the median and were mostly too high, most of all in the magnets Fe and FeSn, at 1.7 and 2.6 times the measured."}, "notes": ["BoltzTraP2 interpolated the bands from 140 irreducible k-points. The sums over the Fermi surface are at 300 K, without spin–orbit coupling. The plasma frequency is Drude's, unscreened. All electrons are taken to have one mean free path λ, which isn't calculated. Correlations that make electrons heavier are left out."], "structure": {"origin_choice": 2, "cell": {"a": 4.231, "c": 8.301}, "sites": [["Ac", "2c", 0.25, 0.25, 0.321], ["Ru", "2a", 0.75, 0.25, 0], ["As", "2c", 0.25, 0.25, 0.8486], ["H", "2b", 0.75, 0.25, 0.5]], "relaxed_in": "r²SCAN", "starting_structure": "a calculated one from the Alexandria database"}, "values": {"plasma_frequency_eV": 3.13, "rms_fermi_velocity_1e5_m_per_s": 3.99, "resistivity_times_mean_free_path_1e-16_ohm_m2": 20.8, "lowest_plasma_frequency_eV": 3.05, "highest_plasma_frequency_eV": 3.28, "resistivity_times_mean_free_path_along_best_axis_1e-16_ohm_m2": 20.6, "resistivity_times_mean_free_path_along_worst_axis_1e-16_ohm_m2": 21.3}, "ground_state": {"method": "r²SCAN", "program": "dft", "energy_above_hull_meV_per_atom": 36, "magnetic_order": "none"}, "notes_on_the_results": {"notes": ["The plasma frequency is 3.05 eV in the ab plane and 3.28 along c, with a root mean square of 3.13. On their own k-mesh, these sums have 0.44 states per eV and atom at the Fermi level.", "The resistivity times λ is 20.6 × 10⁻¹⁶ Ω m² in the ab plane and 21.3 along c, with a harmonic mean of 20.8."]}, "run_times": {"this_property": ["r²SCAN single point with band energies, 2 runs (8 atoms, 294 k-points): 24 s (bands at 60 k-points) and 35 s (bands at 140 k-points) on 4 vCPUs (Intel Xeon).", "r²SCAN single point with band energies (8 atoms, 294 k-points, bands at 320 k-points): 18 s on 16 vCPUs (Intel Xeon).", "BoltzTraP2, band interpolation and Boltzmann transport, 2 runs (8 atoms, 3 bands): 3 s (140 irreducible k-points) and 4 s (60 irreducible k-points) on 4 vCPUs (Intel Xeon).", "Together these used 9.2 vCPU-minutes."]}}